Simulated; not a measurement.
{"formula": "Sr3PtGa3", "space_group": "C2/m", "property": "Bader charges", "method": {"name": "r²SCAN, with Bader's analysis of the density", "program": "our DFT code", "known_error": "In our tests on over 100 crystals, our DFT code's and VASP's mean charges of an element differed by 0.01 e in the median, and by about 0.3 e at most, in perchlorates, where our DFT code's match a calculation with all the electrons."}, "notes": ["Sites are numbered by element in the order of the structure's list, and are given only where an element's atoms differ by 0.05 e or more.", "A Bader charge is not an oxidation state: in a salt it's usually smaller, and in an alloy it also counts how the atoms share the space.", "Our own script averages the atoms' charges, and gives any maximum of the density on a bond between two like atoms of a non-metal or metalloid to those atoms.", "Electrons between the atoms, as in an electride, count as an atom's unless the density has a maximum there.", "The values leave out spin–orbit coupling."], "caution": "The crystal's structure or ground state is in some doubt; see the notes after the results.", "values": {"mean_charges_e": {"Sr": 1.32, "Pt": -1.62, "Ga": -0.78}, "charges_of_unlike_sites_e": {"Sr1": 1.35, "Sr2": 1.28, "Sr3": 1.31, "Ga1": -0.02, "Ga2": -1.3, "Ga3": -1.01}, "mean_basin_volumes_Å3": {"Sr": 21.7, "Pt": 31.4, "Ga": 31.7}}, "structure": {"cell": {"a": 11.827, "b": 4.442, "c": 15.473, "beta": 109.4}, "sites": [["Sr", "4i", 0.0157, 0, 0.387], ["Sr", "4i", 0.1092, 0, 0.922], ["Sr", "4i", 0.2436, 0, 0.2347], ["Pt", "4i", 0.271, 0, 0.6131], ["Ga", "4i", 0.3144, 0, 0.4586], ["Ga", "4i", 0.4017, 0, 0.9227], ["Ga", "4i", 0.4558, 0, 0.7632]], "relaxed_in": "r²SCAN", "starting_structure": "a calculated one from the Alexandria database"}, "ground_state": {"method": "r²SCAN", "program": "our DFT code", "energy_above_hull_meV_per_atom": 39, "magnetic_order": "antiferromagnetic"}, "notes_on_the_results": {"notes": ["The remaining notes are on the crystal's structure and ground state.", "Only some starts reach its moments, and DFT often gives such a metal moments that the real one lacks, so this one's may not be real."]}, "run_times": {"this_property": ["Our DFT code, r²SCAN single point with Bader charges, 2 runs (28 atoms, 144 k-points, spin-polarised): 6.8 to 8.3 min each on 16 vCPUs (Intel Xeon)."]}}